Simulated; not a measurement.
{"property": "capture of carriers at a defect's level", "host": "β-Si₃N₄", "formula": "Si3N4", "space_group": "P6_3/m", "defect": "Al on a site of Si next to Hf on a site of Si", "symbol": "Al_Si–Hf_Si", "level": "(-2/-3)", "series": ["Capture at the levels of Al_Si–Hf_Si in β-Si₃N₄", "Capture at the (-2/-3) level of Al_Si in β-Si₃N₄, alone and with a neighbouring defect", "Capture at the (-2/-3) level of Hf_Si in β-Si₃N₄, alone and with a neighbouring defect"], "method": "Every value is calculated by DFT, and not measured, in our plane-wave PAW DFT code. Each is under its method's name: the screened hybrid HSE06; DD-r²SCAN, which is r²SCAN with a share of 1/ε∞ = 0.248 of unscreened exact exchange; the middle-range hybrid HISS; or plain r²SCAN, whose gap is too narrow. The cell has 168 sites, on r²SCAN's lattice, with one mean-value k-point and smooth cutoffs centred on 480 eV (HSE06 and HISS) and 510 eV (DD-r²SCAN and r²SCAN). Each charge's start came from a search of many sites, shapes and spins in r²SCAN and HSE06, on an earlier build. HSE06 relaxed those starts. To find two states that a downhill path joins, one charge's structure is then given the other charge and relaxed. Each method relaxed both states at those spins, and followed each along the line through the minima, with closed shells kept unpolarised. Lower electronic states were searched for at both minima's structures, and not at the other points. The points take a looser SCF tolerance than the default, which moved a test's energy by under 0.2 meV. Where the carrier leaves its orbital on the defect, the difference of the two curves is extended as a straight line. Levels have Kumagai and Oba's correction (Phys. Rev. B 89, 195205), and count from that method's own band edges. The ions beyond the cell are added, as a second vibration that a point charge displaces, to the relaxation energies, Huang–Rhys factors, light, barriers and cross-sections. Cross-sections follow Alkauskas, Yan and Van de Walle (Phys. Rev. B 90, 075202), on each method's anharmonic curves. All take HSE06's electron–phonon coupling with the bands within 26 meV of the edge, uncorrected for the cell's charge, and a point charge's Sommerfeld factor at HSE06's harmonic mean mass. That analysis is by our own code. There is no spin–orbit coupling, dispersion term, vibrational entropy or narrowing of the gap by vibrations.", "lab_check": {"result": "This kind missed most of the marks that were set before it was compared with measurements. Only its levels passed. The figures are HSE06's, mostly for Si, Ge and GaN, and no gate oxide or silicon nitride was checked.", "levels": "Passed in HSE06 and DD-r²SCAN, and missed in the other two. 55 of 57 were found, and missed by 0.13 eV on average (10% of the gap), and by up to 0.67. DD-r²SCAN's missed by 0.13, HISS's by 0.18 and r²SCAN's by 0.28. Differences within a host missed by 0.14 eV, which is 90% of their mean size, though those over 0.2 eV had the right sign in 93% of pairs. The only three in oxides (Ga₂O₃ and ZnO) were all about 0.4 eV too shallow (34 to 71% of their depth). HSE06's gaps of GaN and AlN are 8% too narrow, and the other hybrids' 5 to 16% too wide. Oxides' gaps may be further off.", "relaxation_energies": "Missed. 20 were too large by 0.17 eV on average (53% of the measured mean), as an offset and not a factor, and the other hybrids' were larger still. In GaN about 0.07 eV of that comes from how the measured ones are defined. Changes within a host were good to 28%, and those over 0.1 eV had the right sign in 96% of pairs. Ten phonon energies were 37% too low, largely as they leave out the ions beyond the cell.", "light": "Missed. All 16 energies were too low, by 0.45 eV on average (17%; DD-r²SCAN's missed by 12% and HISS's by 11%) and by up to 1.3 in ZnO, though changes over 0.2 eV within a host all had the right sign. Ten widths in GaN were within 11% on average, but their order was unreliable.", "cross_sections": "Missed badly. 30 of 44 got a value. The 16 that release under three times their relaxation energy were off by a median factor of 10, and by up to 10⁵. The other 14 were off by a median factor of about 6,000, and by up to 10¹⁰ or more, nearly all too low, as were all 7 at attractive centres.", "barriers": "Missed. The cross-sections' own had a value for only 11, which missed by 0.02 eV on average, or as much as their size. Of the 16 classical barriers on the curves, 8 were under 0.1 eV, and the rest were 0.12 to 2.3 eV. So a high barrier or a small cross-section here doesn't show that the real capture is slow."}, "known_error": "A random sample, of 69 levels of 25 defects, was repeated in HSE06 in a cell about twice as large, at one k-point. In gaps over 2 eV the levels moved by 0.3% of the gap on average, the relaxation energies by 1.5% of their mean and the barriers by 5% of theirs. In narrower gaps those were 1.3%, 7% and 27%, the last mostly in a few cases. Cross-sections typically moved under twofold, but at worst by over 10⁵ (in Ge). By the later, fuller set of those repeats, about one in nine distances between the minima, and one in seven Huang–Rhys factors, moved by 10% or more. Searching 26 crossings in all coordinates changed their barriers by about 20% of their mean, and lowered 5 by over 0.1 eV. In a small cell, VASP's HSE06 repeated 172 sums of the two relaxation energies to 0.3% of their mean in the wider gaps, and to 0.5% in the narrower. In one more it ended in another electronic state, and was 55% higher. A barrier that rests on an extended curve is rough. Searching 61 defects again, with three times the random moves, found a lower state at 7 of their 183 stable charges (4%).", "definitions": "Q is the mass-weighted distance along the straight line from the higher charge's minimum (x = 0) to the lower's (x = 1). A charge's relaxation energy is its energy at the other's structure above its own minimum. Its phonon energy is from the cell's curvature along Q about that minimum, and its Huang–Rhys factor counts the phonons in its relaxation. A barrier on the curves is the least classical energy at which the two states meet, with the carrier at its band's edge. Tunnelling or a crossing off the line can make a real activation energy far lower, and a repulsive centre's field adds to it. Marcus's is (released − λ)²/4λ, for the mean relaxation energy λ, where the two are within twofold. A capture is inverted if it releases more than the final charge's relaxation energy. Light's energies are vertical ones, between the level and that band's edge. They're given where they lie in the gap and both charges keep the carrier on the defect, and don't show that it glows. A width is at half height, for a Gaussian. It takes one vibration along the line for all those in the cell, and so is narrower than they would give wherever soft and stiff ones both take part. A cross-section is for direct capture by many phonons alone, into one final structure, and is the coefficient over √(3kT/m), with the density-of-states mass. It leaves out capture through excited or hydrogen-like states, other vibrations, Auger capture and light, so a real one can be far larger. The carrier is taken to be in its band, though many oxides trap holes by themselves. A host's atom between the sites, with an empty site beside it, has sometimes just swung aside by about 1 Å, with its bonds whole. A small v is a vacancy.", "band_gap_eV": {"HSE06": 5.77, "DD-r²SCAN": 6.95, "HISS": 6.62, "r²SCAN": 4.99}, "level_above_valence_band_eV": {"HSE06": 5.34, "DD-r²SCAN": 6.02, "HISS": 5.99, "r²SCAN": 4.75}, "distance_between_the_minima_u½Å": {"HSE06": 2.23, "DD-r²SCAN": 2.15, "HISS": 2.2, "r²SCAN": 2.17}, "longest_move_of_an_atom_Å": {"HSE06": 0.22, "DD-r²SCAN": 0.22, "HISS": 0.22, "r²SCAN": 0.22}, "part_of_each_relaxation_energy_from_ions_beyond_the_cell_eV": 0.21, "states": [{"charge": -2, "net_spin_μB": 1, "structure_in_HSE06": "One Al lies on a 4-fold site of Si, with 4 N at 1.81 to 1.85 Å. One Hf lies 0.30 Å from a 4-fold site of Si, with 5 N at 2.01 to 2.74 Å. Those two atoms are 3.27 Å apart.", "relaxation_energy_eV": {"HSE06": 1.64, "DD-r²SCAN": 1.69, "HISS": 1.75, "r²SCAN": 1.58}, "phonon_energy_meV": {"HSE06": 46, "DD-r²SCAN": 49, "HISS": 49, "r²SCAN": 47}, "Huang_Rhys_factor": {"HSE06": 32.0, "DD-r²SCAN": 32.0, "HISS": 33.0, "r²SCAN": 31.0}}, {"charge": -3, "net_spin_μB": 0, "structure_in_HSE06": "One Al lies on a 4-fold site of Si, with 4 N at 1.81 to 1.85 Å. One Hf lies 0.31 Å from a 4-fold site of Si, with 5 N at 2.02 to 2.77 Å. Those two atoms are 3.27 Å apart.", "relaxation_energy_eV": {"HSE06": 1.25, "DD-r²SCAN": 1.33, "HISS": 1.37, "r²SCAN": 1.17}, "phonon_energy_meV": {"HSE06": 52, "DD-r²SCAN": 54, "HISS": 54, "r²SCAN": 51}, "Huang_Rhys_factor": {"HSE06": 22.0, "DD-r²SCAN": 22.0, "HISS": 23.0, "r²SCAN": 20.0}}], "electron_capture": {"reaction": "Al_Si–Hf_Si(-2) + e⁻ → Al_Si–Hf_Si(-3)", "centre": "repulsive", "energy_released_eV": {"HSE06": 0.43, "DD-r²SCAN": 0.93, "HISS": 0.63, "r²SCAN": 0.24}, "barrier_on_the_curves_eV": {"DD-r²SCAN": 0.04}, "Marcus's_barrier_eV": {"HSE06": 0.18, "DD-r²SCAN": 0.06, "HISS": 0.14, "r²SCAN": 0.23}, "absorbed_light_that_frees_the_carrier_eV": {"HSE06": 2.07, "DD-r²SCAN": 2.62, "HISS": 2.39, "r²SCAN": 1.82}, "doubts_on_the_cross_section": "A point charge overstates the repulsion of so heavy or weakly screened a carrier.", "direct_multiphonon_cross_section_at_300_K_cm²": {"HSE06": 7.1e-22, "DD-r²SCAN": 1e-19, "HISS": 4.1e-21, "r²SCAN": 5.7e-23}, "its_range_among_the_hybrids_in_decades": 2.1, "in_HSE06": {"coupling_eV_per_u½Å": 0.066, "coupling_taken_at": "Al_Si–Hf_Si(-3)", "Sommerfeld_factor_at_300_K": 1.1e-05, "coefficient_at_300_K_cm³_per_s": 9.8e-15, "cross_section_cm²": {"150 K": 2.8e-24, "450 K": 1.3e-20}, "its_activation_energy_near_300_K_eV": 0.2}}, "hole_capture": {"reaction": "Al_Si–Hf_Si(-3) + h⁺ → Al_Si–Hf_Si(-2)", "centre": "attractive", "energy_released_eV": {"HSE06": 5.34, "DD-r²SCAN": 6.02, "HISS": 5.99, "r²SCAN": 4.75}, "barrier_rests_on_an_extended_curve_in": "HSE06, DD-r²SCAN, HISS and r²SCAN", "barrier_on_the_curves_eV": {"HSE06": "over 2.5", "DD-r²SCAN": "over 2.5", "HISS": "over 2.5"}, "Marcus's_barrier_eV": {"HSE06": "over 2.5", "DD-r²SCAN": "over 2.5", "HISS": "over 2.5", "r²SCAN": 2.07}, "emitted_light_eV": {"HSE06": 3.7, "DD-r²SCAN": 4.33, "HISS": 4.24, "r²SCAN": 3.17}, "its_width_at_0_K_eV": {"HSE06": 0.75, "DD-r²SCAN": 0.78, "HISS": 0.79, "r²SCAN": 0.75}, "doubts_on_the_cross_section": "In HSE06 the capture releases over three times its relaxation energy, where one vibration gives far too little, and other routes usually take over. An attractive centre often captures much faster through its hydrogen-like states.", "direct_multiphonon_cross_section_at_300_K_cm²": {"HSE06": "under 1e-24", "DD-r²SCAN": "under 1e-24", "HISS": "under 1e-24", "r²SCAN": "under 1e-24"}, "in_HSE06": {"coupling_eV_per_u½Å": 0.013, "coupling_taken_at": "Al_Si–Hf_Si(-2)", "Sommerfeld_factor_at_300_K": 62.0}}, "agreement_between_methods": {"the_level_lies": {"in the gap's upper half": "HSE06, DD-r²SCAN, HISS and r²SCAN"}, "the_lower_barrier_on_the_curves_is": {"the electron's": "HSE06, DD-r²SCAN, HISS and r²SCAN"}, "the_electron's_capture_is": {"not inverted": "HSE06, DD-r²SCAN, HISS and r²SCAN"}, "the_hole's_capture_is": {"inverted": "HSE06, DD-r²SCAN, HISS and r²SCAN"}, "range_of_λ_among_the_hybrids_as_percent_of_its_mean": 8}, "atoms_in_HSE06": {"orbital_that_takes_the_carrier": "By Löwdin's projections at x = 0.5 and one k-point, which can make like atoms differ, it has 34% on Hf1 (mostly d), 14% on Si1 (mostly p), 14% on Si2 (mostly p) and 8% on N9 (mostly p), and 4% on the half of the atoms that is furthest from the defect.", "bonds_and_near_distances_that_change_most_Å_from_-2_to_-3": ["Si1–Si2 2.890 → 2.492", "Si2–N11 1.788 → 1.943", "Si1–N12 1.790 → 1.943", "Si3–N9 1.717 → 1.673", "Si1–N10 1.739 → 1.767", "N8–Hf1 2.743 → 2.771"], "columns": "atom | place at x = 0, in Å from the defect's middle | move to x = 1, in Å | moments at x = 0 and 1, in μB | Bader charges likewise", "nearest_atoms": ["Al1 | 0.17 -1.45 0.73 | 0.00 0.01 0.00 | 0.00 0.00 | 2.51 2.51", "Hf1 | -0.17 1.45 -0.73 | -0.02 0.01 0.00 | 0.35 0.00 | 2.17 2.22", "N1 | 0.09 -0.54 -0.83 | -0.01 0.00 0.00 | 0.01 0.00 | -2.22 -2.23", "N2 | 1.61 -2.59 0.74 | 0.00 0.01 0.00 | 0.00 0.00 | -2.41 -2.41", "N3 | -1.30 -2.56 0.74 | 0.00 0.00 0.00 | 0.00 0.00 | -2.40 -2.40", "N4 | 0.17 -0.50 2.31 | 0.02 -0.01 0.01 | 0.00 0.00 | -2.41 -2.41", "N5 | -1.00 1.73 -2.54 | 0.03 -0.01 -0.03 | 0.04 0.00 | -2.31 -2.27", "N6 | -0.99 1.71 1.09 | 0.03 -0.03 0.03 | 0.04 0.00 | -2.31 -2.27", "N7 | 1.79 1.97 -0.71 | 0.00 0.01 0.00 | 0.01 0.00 | -2.25 -2.27", "N8 | 0.15 4.18 -0.72 | 0.01 0.03 0.00 | 0.01 0.00 | -2.39 -2.39", "Si1 | -2.49 2.36 0.72 | 0.10 -0.01 -0.20 | 0.12 0.00 | 3.13 2.65", "Si2 | -2.50 2.37 -2.17 | 0.10 -0.01 0.20 | 0.12 0.00 | 3.13 2.66", "N9 | -3.34 1.82 -0.73 | -0.21 0.06 0.00 | 0.07 0.00 | -2.45 -2.41", "N10 | -2.30 4.09 0.72 | 0.01 0.02 0.01 | 0.02 0.00 | -2.41 -2.40", "N11 | -3.37 1.89 -3.66 | 0.03 -0.01 0.05 | 0.01 0.00 | -2.39 -2.36", "N12 | -3.36 1.89 2.21 | 0.03 -0.01 -0.05 | 0.01 0.00 | -2.39 -2.36", "Si3 | -4.72 0.80 -0.72 | -0.10 -0.01 0.00 | 0.02 0.00 | 3.18 3.19"]}, "curves_in_HSE06": {"columns": "x | Q in u½Å | the cell's energy in eV above its own minimum, of Al_Si–Hf_Si(-2) | of Al_Si–Hf_Si(-3). Brackets mark a point that the curve leaves out, as one charge's electrons are changing their state there or before it, and a dash one that wasn't obtained.", "points": ["-1.37 | -3.07 | 2.618 | –", "-1.03 | -2.31 | 1.422 | (3.037)", "-0.69 | -1.53 | 0.609 | (2.247)", "-0.33 | -0.73 | 0.135 | 1.587", "0.00 | 0.00 | 0.000 | 1.044", "0.25 | 0.56 | 0.082 | 0.659", "0.50 | 1.12 | 0.335 | 0.327", "0.75 | 1.68 | 0.779 | 0.091", "1.00 | 2.23 | 1.431 | 0.000", "1.32 | 2.95 | 2.596 | 0.182", "1.57 | 3.50 | 3.781 | 0.629", "1.82 | 4.07 | 5.241 | 1.428", "2.07 | 4.63 | (6.908) | 2.631"]}, "host_crystal": {"primitive_cell_Å": ["0.0000 0.0000 -2.9061", "3.8027 -6.5865 0.0000", "-7.6055 0.0000 0.0000"], "supercell_matrix": [[0, 2, 1], [0, 1, -1], [-4, -1, 0]], "nearest_image_Å": 13.2, "means_over_directions_in_r²SCAN": {"optical_permittivity": 4.02, "static_permittivity": 7.75, "mean_longitudinal_optical_phonon_meV": 130}, "masses_of_one_band_and_valley_in_HSE06": {"electron": {"density_of_states": 0.71, "harmonic_mean": 0.47}, "hole": {"density_of_states": 1.0, "harmonic_mean": 0.96}}}, "notes_on_the_results": {"notes_with_values_in_HSE06_unless_they_name_another_method": ["In the search for starts this pair at -2 and -3 lay above its separated parts at every Fermi level, so there it isn't bound, and would last only while they can't move."]}, "run_times": ["HSE06 relaxation and search for lower electronic states in our DFT code, 3 runs (168 atoms): 26 to 33 s each on one H100.", "HSE06 in our DFT code: both charges' relaxations, the points of both curves, and the searches for lower electronic states (168 atoms): 162 s on one H100.", "HSE06 relaxation of the perfect supercell, and band edges in the primitive cell, in our DFT code (168 atoms): 27 s on one H200.", "HSE06 electron–phonon couplings with the band edges in our DFT code (168 atoms): 105 s on one H100.", "DD-r²SCAN in our DFT code: both charges' relaxations, the points of both curves, and the searches for lower electronic states (168 atoms): 191 s on one H100.", "DD-r²SCAN relaxation of the perfect supercell, and band edges in the primitive cell, in our DFT code (168 atoms): 17 s on one H200.", "HISS in our DFT code: both charges' relaxations, the points of both curves, and the searches for lower electronic states (168 atoms): 204 s on one H100.", "HISS relaxation of the perfect supercell, and band edges in the primitive cell, in our DFT code (168 atoms): 37 s on one H200.", "r²SCAN in our DFT code: both charges' relaxations, the points of both curves, and the searches for lower electronic states (168 atoms): 644 s on 32 vCPUs (Intel Xeon 6975P-C).", "r²SCAN relaxation of the perfect supercell, and band edges in the primitive cell, in our DFT code (168 atoms): 12 s on 32 vCPUs (AMD EPYC)."]}